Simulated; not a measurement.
{"formula": "C7H7NS4W", "space_group": "P-1", "property": "effective masses", "method": {"name": "r²SCAN+rVV10 without spin–orbit coupling or phonons, as the bare bands' conductivity masses, averaged over each edge's carriers at 300 K", "program": "The DFT code and BoltzTraP2 26.3.1"}, "notes": ["A carrier's mass is the harmonic mean over directions.", "The distance to the next band is the least at one k-point, among the states within 0.1 eV of the edge.", "A density-of-states mass gives the effective density of states at 300 K, and can lie under the conductivity mass where a band isn't parabolic.", "Values are capped at 50 mₑ. A heavier mass is only rough, and the interpolation's noise can make it far too light.", "Coordinates of k are in the reciprocal axes of the conventional cell."], "caution": "The crystal's structure or ground state is in some doubt; see the notes after the results.", "structure": {"cell": {"a": 7.49, "b": 8.498, "c": 9.387, "alpha": 73.13, "beta": 74.86, "gamma": 64.94}, "sites": [["N", "2i", 0.0633, 0.0301, 0.2476], ["H", "2i", 0.076, 0.2909, 0.8788], ["H", "2i", 0.259, 0.6128, 0.1915], ["H", "2i", 0.2655, 0.6488, 0.8958], ["H", "2i", 0.321, 0.9808, 0.8637], ["H", "2i", 0.4095, 0.7284, 0.7329], ["H", "2i", 0.4396, 0.6714, 0.3513], ["H", "2i", 0.5054, 0.8147, 0.1877], ["W", "2i", 0.1606, 0.2237, 0.2989], ["C", "2i", 0.0368, 0.1998, 0.8444], ["C", "2i", 0.1187, 0.9168, 0.7894], ["C", "2i", 0.15, 0.7461, 0.1944], ["C", "2i", 0.1727, 0.0294, 0.8357], ["C", "2i", 0.1952, 0.8627, 0.2418], ["C", "2i", 0.259, 0.7316, 0.7818], ["C", "2i", 0.3918, 0.8083, 0.288], ["S", "2i", 0.1861, 0.6319, 0.6716], ["S", "2i", 0.1914, 0.3495, 0.4537], ["S", "2i", 0.2945, 0.3131, 0.0741], ["S", "2i", 0.3842, 0.9495, 0.4032]], "relaxed_in": "r²SCAN+rVV10", "starting_structure": "a measured one from the Crystallography Open Database"}, "values": {"electron_mass_mₑ": 3.2, "electron_masses_by_direction_mₑ": {"at 7° from [1−10]": 1.2, "at 20° from a": 8.8, "at 3° from the normal to the ab plane": "over 50"}, "electron_density_of_states_mass_mₑ": 5.0, "effective_density_of_conduction_states_at_300_K_per_cm3": 2.8e+20, "conduction_bottom_at": "zone-boundary point k = (0.5, 0.5, 0.5)", "distance_to_the_next_conduction_band_eV": 0.75, "hole_mass_mₑ": 7.5, "hole_masses_by_direction_mₑ": {"at 16° from [10−1]": 3.9, "at 21° from a": 11, "at 16° from the normal to the ac plane": 22}, "hole_density_of_states_mass_mₑ": 6.0, "effective_density_of_valence_states_at_300_K_per_cm3": 3.7e+20, "valence_top_at": "zone-boundary point k = (0, 0.5, 0.5)", "distance_to_the_next_valence_band_eV": 0.06}, "ground_state": {"method": "r²SCAN+rVV10", "program": "dft", "energy_above_hull_meV_per_atom": 172, "magnetic_order": "none"}, "notes_on_the_results": {"notes": ["Electrons, whose edge lies at the zone-boundary point k = (0.5, 0.5, 0.5): 1.20 mₑ at 7° from [1−10], 8.79 at 20° from a and 130 at 3° from the normal to the ab plane, with a harmonic mean of 3.15. Their density-of-states mass, with all bands and valleys, is 4.99 mₑ. At the edge's own wavevector, the next band lies 0.88 eV higher. Among the states within 0.1 eV of the edge, that vertical distance falls to about 0.75 eV.", "The remaining notes are on the crystal's structure and ground state.", "In our tests on crystals of molecules, so narrow a gap in r²SCAN+rVV10 was typically 25 to 40% narrower than HSE06's."], "on_the_method": {"known_error": "We have no test on crystals of molecules or on bands as narrow as its electrons' and holes', whose masses depend strongly on the functional, and whose real carriers often hop as small polarons."}}, "run_times": {"this_property": ["r²SCAN+rVV10 single point with band energies, 5 runs (40 atoms, 3×3×3 k-mesh): from 19 s (bands at 62 k-points) to 1.8 min (bands at 320 k-points) on 16 vCPUs (Intel Xeon), summing to 4.3 min.", "BoltzTraP2, band interpolation and Boltzmann transport (40 atoms, 5 bands, 589 irreducible k-points): 7 s on 4 vCPUs (Intel Xeon).", "Together these used 69 vCPU-minutes."]}}